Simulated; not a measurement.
{"formula": "NiICl4", "space_group": "C2/c", "property": "relaxed structure and formation energy", "method": {"name": "r²SCAN+U+rVV10 (U = 2.4 eV on Ni)", "program": "dft", "known_error": "On oxides and halides with a U in our tests, it missed measured formation enthalpies by 0.03 eV per atom and volumes by 2% on average. Its competing phases and elements may have used any of our builds. Put on one zero, their energies agreed within 0.13 meV per atom in nine of ten, but about one magnetic run in fifty ended in another state."}, "notes": ["DFT took every step of the relaxation. No distortion of lower symmetry was looked for, except any that an order of spins or orbitals brings, so the crystal may be unstable against one.", "The values with spin–orbit coupling rest on a further run, with no atom moved and the spins started along c. All the others leave it out.", "The hull is built from a list of measured and predicted phases of these elements, in the same method. Most of those were relaxed by a learned potential and then loosely by DFT, which in a few left the potential's cell as it was.", "The energies of the metals with a U, and of O₂, F₂ and Cl₂, each have a shift that is fitted to measured formation enthalpies.", "A label such as Cl1 counts that element's sites, in the structure's order.", "The formation energy is relative to Ni's fitted energy, solid I₂ and Cl₂'s fitted energy.", "Our list of phases has no other structure of this formula, so none was compared.", "r²SCAN+U+rVV10 can choose the wrong magnetic order, or give one to a crystal that really has none."], "caution": "Some of these results are doubtful; see the notes after them.", "structure": {"cell": {"a": 8.031, "b": 14.614, "c": 6.099, "beta": 118.09}, "sites": [["Ni", "4e", 0, 0.0502, 0.25], ["I", "4e", 0, 0.6616, 0.25], ["Cl", "8f", 0.1917, 0.0546, 0.6823], ["Cl", "8f", 0.1834, 0.1814, 0.222]], "relaxed_in": "r²SCAN+U+rVV10 (U = 2.4 eV on Ni)", "before_relaxation": {"source": "a calculated one from the Alexandria database", "space_group": "C2/c", "cell": {"a": 8.024, "b": 16.668, "c": 5.946, "beta": 111.46}, "sites": [["Ni", "4e", 0, 0.051, 0.25], ["I", "4e", 0, 0.6409, 0.25], ["Cl", "8f", 0.1718, 0.0455, 0.647], ["Cl", "8f", 0.173, 0.1584, 0.1946]]}}, "values": {"formation_energy_eV_per_atom": -0.516, "energy_above_hull_meV_per_atom": 126, "band_gap_eV": 0.0, "states_at_fermi_level_per_eV_per_atom": 0.17, "unenhanced_sommerfeld_coefficient_mJ_per_K2_per_mol_of_atoms": 0.4, "density_g_per_cm3": 3.44, "volume_Å3_per_atom": 26.31, "magnetic_order": "ferromagnetic", "kind_of_order_is_decided_in_this_method": true, "net_moment_μB_per_formula_unit": 1.0, "formation_energy_with_spin_orbit_eV_per_atom": -0.525, "band_gap_with_spin_orbit_eV": 0.0, "states_at_fermi_level_with_spin_orbit_per_eV_per_atom": 0.25, "dimensions_of_bonding": 2, "is_polar": false, "nearest_neighbours_Å": {"Ni–Cl": 2.34, "I–Cl": 2.48}, "neighbours": {"Ni": "6 Cl (2 at 2.34, 2 at 2.35 and 2 at 2.47 Å) [NiCl₆ octahedron, angles 78 to 98°]", "I": "2 Cl at 2.48 Å (167° apart)", "Cl1": "2 Ni at 2.34 and 2.35 Å (92° apart)", "Cl2": "1 Ni at 2.47 Å and 1 I at 2.48 Å (Ni–Cl–I 122°)"}, "shortest_distances_of_other_pairs_Å": {"Ni–Ni": 3.38}, "lowest_mixture_of_other_formulas": [{"formula": "NiCl2", "space_group": "R-3m", "share_of_atoms": 0.5, "formation_energy_eV_per_atom": -1.039, "structure_is_from": "the Materials Project"}, {"formula": "ICl3", "space_group": "P-1", "share_of_atoms": 0.333, "formation_energy_eV_per_atom": -0.271, "structure_is_from": "the Materials Project"}, {"formula": "ICl", "space_group": "P2_1/c", "share_of_atoms": 0.167, "formation_energy_eV_per_atom": -0.195, "structure_is_from": "the Materials Project"}], "energy_above_that_mixture_meV_per_atom": 126}, "notes_on_the_results": {"notes": ["The states at the Fermi level are averaged over about 0.1 eV. Its bands overlap so little that this average may be what gives it most of them, so they and the Sommerfeld coefficient are only rough.", "Through its 6 Cl, Ni shares edges with 2 Ni. That count leaves out I.", "The strongest bonds, judged by their lengths, form layers, and the shortest contact between those is I–Cl at 3.42 Å.", "Started from a learned potential's guess instead, DFT relaxes the crystal into another form, which isn't clearly lower.", "Occupations of the d shells' natural orbitals, out of 1 for each spin, with U = 2.4 eV on Ni: Ni, majority 1.00 × 3, 0.98, 0.97 and minority 1.00 × 2, 0.99, 0.21, 0.18.", "The electrons with a U may settle in several states, and this is the lowest that a search found in this cell.", "It has no gap, as the valence and conduction bands overlap, by at least 0.11 eV.", "With spin–orbit coupling it has no gap, as the valence and conduction bands, of both spins together, overlap by at least 0.05 eV. Without it there is none, as they overlap by at least 0.11 eV. The two overlaps come from different k-points, so a change in them needn't all be the coupling's.", "The crystal comes out as a metal with its U, which suits insulators: a U favours moments, and an order of charges or orbitals that would open a gap can be missed."]}, "run_times": {"relaxation_and_ground_state": ["The learned potential PET-OMat, first guess at the structure, which DFT may not use (12 atoms): 12 s on 4 vCPUs (AMD EPYC).", "r²SCAN+U+rVV10 single point, 10 runs (12 atoms): from 9 s (20 k-points, spin-polarised, light settings) to 52 s (24 k-points, spin-polarised) on 4 vCPUs (Intel Xeon), summing to 4.2 min.", "r²SCAN+U+rVV10 single point, 34 runs (spin-polarised, light settings): from 5 s (12 atoms, 60 k-points) to 48 s (48 atoms, 20 k-points) on 16 vCPUs, summing to 11 min.", "r²SCAN+U+rVV10 search for the lowest filling of the orbitals, 4 runs (12 atoms, spin-polarised, light settings): from 29 s (12 k-points) to 62 s (9 k-points) on 4 vCPUs (Intel Xeon), summing to 3.2 min.", "r²SCAN+U+rVV10 relaxation, 9 runs (spin-polarised): from 11 s (12 atoms, 48 k-points, 2 steps) to 2.5 min (24 atoms, 144 k-points, 5 steps) on 16 vCPUs, summing to 8.0 min.", "r²SCAN+U+rVV10 single point with band energies, 5 runs (12 atoms, 288 k-points, spin-polarised): from 34 s (bands at 39 k-points) to 49 s (bands at 17 k-points) on 16 vCPUs (Intel Xeon), summing to 3.7 min.", "r²SCAN+U+rVV10 single point with density of states (12 atoms, 60 k-points, 480-point k-mesh for the density of states, spin-polarised): 28 s on 16 vCPUs (AMD EPYC).", "r²SCAN+U+rVV10+SOC single point with density of states (12 atoms, 60 k-points, 480-point k-mesh for the density of states): 7.4 min on 16 vCPUs (Intel Xeon).", "r²SCAN+U+rVV10+SOC single point with band energies (12 atoms, 60 k-points, bands at 19 k-points): 16 s on 16 vCPUs (AMD EPYC).", "Together these used 8.8 vCPU-hours."]}}